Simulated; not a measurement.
{"formula": "MnRu2", "space_group": "C2/m", "property": "magnetocrystalline anisotropy and orbital moments", "method": {"name": "r²SCAN with spin–orbit coupling, in the projected form, by second variation, summed by tetrahedra", "program": "dft", "known_error": "On 20 ferromagnetic metals in our tests, given their measured structures and orders, it had the measured easy direction for 16 and the anisotropy constant within a factor of two for 10, but another order can reverse its sign. r²SCAN has no unique form for spins that can tilt. On 60 random magnets with small cells, in the DFT code but with smearing, older PAW data and coarser k-meshes, the spin–orbit part in its multicollinear form, which we trust less, differed from the projected form's by a median of 21%, and had the other sign for 6. In the projected form, second variation came within 10% of self-consistent runs for 56 of the 58 of those that had both."}, "notes": ["The anisotropy is for 0 K, and includes the dipolar energy. We haven't tested the orbital moments against measurements.", "An element's sites are numbered as they come in the structure.", "The remaining notes are on the crystal's structure and ground state.", "r²SCAN can give a metal moments that are too large, or that the real one lacks, and can choose the wrong order.", "r²SCAN's large moments on Mn made several metals' volumes over 5% too large in our tests."], "caution": "The crystal's structure or ground state is in some doubt; see the notes after the results.", "values": {"anisotropy_constant_MJ_per_m3": 1.88, "anisotropy_energy_meV_per_magnetic_atom": 0.48, "easy_axis": "[0.11 1 0.28]", "hard_axis": "[−0.75 1 −0.33]", "direction_is_clear_of_the_k_point_error": true, "orbital_moments_μB": {"spins along [0.11 1 0.28]": {"Mn": 0.031, "Ru1": 0.017, "Ru2": 0.008}, "spins along [0.14 1 −0.85]": {"Mn": 0.028, "Ru1": 0.025, "Ru2": 0.004}}}, "structure": {"cell": {"a": 9.666, "b": 2.722, "c": 6.357, "beta": 104.77}, "sites": [["Mn", "4i", 0.0254, 0, 0.3042], ["Ru", "4i", 0.3012, 0, 0.3601], ["Ru", "4i", 0.3593, 0, 0.9707]], "relaxed_in": "r²SCAN", "starting_structure": "a calculated one from the Alexandria database"}, "ground_state": {"method": "r²SCAN", "program": "dft", "energy_above_hull_meV_per_atom": 26, "magnetic_order": "antiferromagnetic"}, "notes_on_the_results": {"notes": ["In the calculated order, spins are opposed in all of the Mn–Mn pairs at 2.66 Å and in all at 2.72 Å. The real crystal's pattern can be another.", "Spin–orbit coupling is added to the collinear state by second variation. In r²SCAN the spin moments within atomic spheres are Mn ±3.43, Ru1 ±0.23, Ru2 ±0.15 μB.", "The easiest direction is [0.11 1 0.28]. Spins along [0.14 1 −0.85] cost 0.48 meV per magnetic atom more, and along [−0.75 1 −0.33], the hardest, 0.66. The barrier between the first two is K = 1.88 MJ/m³, to within about 0.12 from the k-points and how they are summed. The order has less symmetry than the crystal, and this is for the domain whose spins are reversed by the shortest step along [110] and kept by that along [1 −1 0].", "In meV per magnetic atom, the energy along [0.14 1 −0.85] less that along [0.11 1 0.28] is made of +0.43 from spin–orbit coupling in second variation with smearing, +0.06 from removing the smearing and −0.02 from the dipolar fields between the atoms (without a sample's shape). Half the change in each element's spin–orbit energy is Mn +0.09, Ru +0.32. That splits what two elements cause together equally between them, and would add up to the first part if second order were exact.", "Orbital moments are means over a site's atoms, projected on orthogonalised (Löwdin) atomic orbitals, in second variation, and positive where parallel to the atom's spin.", "The dipolar part is summed over the spin density of the run without spin–orbit coupling. It leaves out each atom's field on itself, taking an atom to be all the points that lie nearest to it.", "In its projected form, r²SCAN sees the spin density only along the direction that is being tested, so a tilt of the spins away from that direction has no exchange field.", "The finest k-mesh has 7,560 points. The directions' energies are summed on it by tetrahedra, which have no smearing but converge more slowly with the k-mesh. The density, the spin and orbital moments and the elements' shares have a Gaussian smearing of 0.1 eV. The PAW data and the cutoff, of 528 eV, are the defaults of the DFT code.", "The remaining notes are on the crystal's structure and ground state.", "In its magnetic order, a distortion strains the crystal by up to 0.3% and shifts atoms by up to 0.02 Å, which is averaged out in the structure that is given."]}, "run_times": {"this_property": ["r²SCAN single point (12 atoms, 280 k-points, spin-polarised): 42 s on 16 vCPUs (Intel Xeon).", "NumPy and SciPy, dipolar sum over the spin density: 5 s on 16 vCPUs (Intel Xeon).", "r²SCAN single point with force-theorem magnetic anisotropy, continued from the converged state, 2 runs (12 atoms, 280 k-points, spin-polarised): 14 min (2,240-point k-mesh for the non-self-consistent bands) and 35 min (7,560-point k-mesh for the non-self-consistent bands) on 16 vCPUs (Intel Xeon).", "Together these used 13 vCPU-hours."]}}